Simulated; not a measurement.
{"formula": "CaCuAgGe2", "space_group": "I-4m2", "property": "relaxed structure and formation energy", "method": {"name": "r²SCAN", "program": "dft", "known_error": "On alloys and other crystals with few anions or none in our tests, it missed measured formation enthalpies by 0.05 eV per atom and volumes by 1.5% on average. Its competing phases and elements may have used any of our builds. Put on one zero, their energies agreed within 0.13 meV per atom in nine of ten, but about one magnetic run in fifty ended in another state."}, "notes": ["A learned potential took the relaxation's first steps, and DFT finished it. No distortion of lower symmetry was looked for, except any that an order of spins or orbitals brings, so the crystal may be unstable against one.", "The hull is built from a list of measured and predicted phases of these elements, in the same method. Most of those were relaxed by a learned potential and then loosely by DFT, which in a few left the potential's cell as it was.", "In our tests the cohesive energies of 22 transition metals missed by 0.4 eV per atom on average, and a compound carries its elements' errors in proportion.", "The states at the Fermi level are averaged over about 0.1 eV.", "The formation energy is relative to fcc Ca, fcc Cu, fcc Ag and diamond Ge.", "Our list of phases has no other structure of this formula, so none was compared."], "values": {"formation_energy_eV_per_atom": -0.33, "energy_above_hull_meV_per_atom": 45, "cohesive_energy_eV_per_atom": 3.65, "band_gap_eV": 0.0, "states_at_fermi_level_per_eV_per_atom": 0.29, "unenhanced_sommerfeld_coefficient_mJ_per_K2_per_mol_of_atoms": 0.68, "density_g_per_cm3": 6.28, "volume_Å3_per_atom": 18.86, "magnetic_order": "none", "dimensions_of_bonding": 3, "is_polar": false, "nearest_neighbours_Å": {"Ge–Ge": 2.43, "Ag–Ge": 2.55, "Cu–Ge": 2.55, "Ca–Ge": 3.23}, "neighbours": {"Ca": "8 Ge at 3.23 Å, 4 Cu at 3.38 Å and 4 Ag at 3.38 Å", "Cu": "4 Ge at 2.55 Å, 4 Ag at 2.99 Å and 4 Ca at 3.38 Å", "Ag": "4 Ge at 2.55 Å, 4 Cu at 2.99 Å and 4 Ca at 3.38 Å", "Ge": "1 Ge at 2.43 Å, 2 Cu at 2.55 Å, 2 Ag at 2.55 Å and 4 Ca at 3.23 Å"}, "lowest_mixture_of_other_formulas": [{"formula": "Ca2CuGe3", "space_group": "Fmmm", "share_of_atoms": 0.4, "formation_energy_eV_per_atom": -0.593, "structure_is_from": "Alexandria"}, {"formula": "CaCu2Ge2", "space_group": "I4/mmm", "share_of_atoms": 0.333, "formation_energy_eV_per_atom": -0.414, "structure_is_from": "the Materials Project"}, {"formula": "Ag", "share_of_atoms": 0.2}, {"formula": "Ge", "share_of_atoms": 0.067}], "energy_above_that_mixture_meV_per_atom": 45}, "structure": {"cell": {"a": 4.228, "c": 10.549}, "sites": [["Ca", "2a", 0, 0, 0], ["Cu", "2c", 0, 0.5, 0.25], ["Ag", "2d", 0, 0.5, 0.75], ["Ge", "4e", 0, 0, 0.3848]], "relaxed_in": "r²SCAN", "before_relaxation": {"source": "a calculated one from the Open Quantum Materials Database", "space_group": "I-4m2", "cell": {"a": 4.29, "c": 10.576}, "sites": [["Ca", "2a", 0, 0, 0], ["Cu", "2c", 0, 0.5, 0.25], ["Ag", "2d", 0, 0.5, 0.75], ["Ge", "4e", 0, 0, 0.3839]]}}, "notes_on_the_results": {"notes": ["No lower state came from starting with parallel spins."]}, "run_times": {"relaxation_and_ground_state": ["The learned potential PET-MAD, first guess at the structure, which DFT may not use (5 atoms): 15 s on 4 vCPUs (AMD EPYC).", "r²SCAN single point, 5 runs (5 atoms): from 8 s (400 k-points, light settings) to 15 s (972 k-points) on 4 vCPUs (AMD EPYC), summing to 53 s.", "r²SCAN relaxation, 2 runs (5 atoms, 5 steps): 14 s (400 k-points) and 26 s (972 k-points) on 4 vCPUs (AMD EPYC).", "r²SCAN single point with band energies (5 atoms, 512 k-points, bands at 210 k-points): 22 s on 4 vCPUs (AMD EPYC).", "Together these used 8.7 vCPU-minutes."]}}